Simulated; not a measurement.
{"formula": "C15H13NO5", "space_group": "P1", "property": "effective masses", "method": {"name": "r²SCAN+rVV10 without spin–orbit coupling or phonons, as the bare bands' conductivity masses, averaged over each edge's carriers at 300 K", "program": "The DFT code and BoltzTraP2 26.3.1"}, "notes": ["A carrier's mass is the harmonic mean over directions.", "The distance to the next band is the least at one k-point, among the states within 0.1 eV of the edge.", "A density-of-states mass gives the effective density of states at 300 K, and can lie under the conductivity mass where a band isn't parabolic.", "Values are capped at 50 mₑ. A heavier mass is only rough, and the interpolation's noise can make it far too light.", "Coordinates of k are in the reciprocal axes of the conventional cell.", "The remaining notes are on the crystal's structure and ground state.", "In a crystal of molecules, the gap in r²SCAN+rVV10 was typically 35 to 45% narrower than by G₀W₀ in our tests."], "structure": {"cell": {"a": 6.833, "b": 7.514, "c": 12.147, "alpha": 94.23, "beta": 97.02, "gamma": 93.05}, "sites": [["C", "1a", 0, 0, 0], ["C", "1a", -0.0014, 0.8982, 0.09], ["C", "1a", 0.0109, 0.3228, 0.2325], ["C", "1a", 0.0516, 0.092, 0.3996], ["C", "1a", 0.0752, 0.9737, 0.4944], ["C", "1a", 0.1977, 0.2736, 0.2707], ["C", "1a", 0.2169, 0.1565, 0.3545], ["C", "1a", 0.2782, 0.3852, 0.6157], ["C", "1a", 0.2902, 0.5218, 0.5454], ["C", "1a", 0.4024, 0.6725, 0.8603], ["C", "1a", 0.4214, 0.822, 0.8017], ["C", "1a", 0.4362, 0.2779, 0.6326], ["C", "1a", 0.436, 0.6909, 0.9759], ["C", "1a", 0.4583, 0.5505, 0.4928], ["C", "1a", 0.4718, 0.6997, 0.4177], ["C", "1a", 0.4737, 0.9877, 0.8606], ["C", "1a", 0.482, 0.8557, 0.038], ["C", "1a", 0.5008, 0.0033, 0.9763], ["C", "1a", 0.5023, 0.8822, 0.1621], ["C", "1a", 0.5071, 0.1516, 0.8029], ["C", "1a", 0.6053, 0.3032, 0.5821], ["C", "1a", 0.6151, 0.4408, 0.5123], ["C", "1a", 0.8434, 0.2587, 0.2741], ["C", "1a", 0.8649, 0.1426, 0.3579], ["C", "1a", 0.8841, 0.6338, 0.7574], ["C", "1a", 0.9213, 0.7303, 0.8707], ["C", "1a", 0.9274, 0.631, 0.9636], ["C", "1a", 0.9586, 0.9157, 0.8931], ["C", "1a", 0.9638, 0.7129, 0.0714], ["C", "1a", 0.9723, 0.6081, 0.17], ["H", "1a", 0.0272, 0.9592, 0.1743], ["H", "1a", 0.0305, 0.1435, 0.0104], ["H", "1a", 0.0443, 0.0462, 0.5711], ["H", "1a", 0.1481, 0.3589, 0.6564], ["H", "1a", 0.1662, 0.6051, 0.5298], ["H", "1a", 0.2276, 0.9345, 0.5083], ["H", "1a", 0.3242, 0.3262, 0.2346], ["H", "1a", 0.3615, 0.1156, 0.3865], ["H", "1a", 0.3251, 0.7202, 0.3752], ["H", "1a", 0.3679, 0.5407, 0.8182], ["H", "1a", 0.3914, 0.8007, 0.1964], ["H", "1a", 0.4022, 0.8101, 0.7115], ["H", "1a", 0.4849, 0.0222, 0.187], ["H", "1a", 0.5351, 0.135, 0.0193], ["H", "1a", 0.567, 0.6641, 0.354], ["H", "1a", 0.6465, 0.8464, 0.2002], ["H", "1a", 0.6852, 0.8577, 0.496], ["H", "1a", 0.7249, 0.2157, 0.5978], ["H", "1a", 0.7003, 0.3012, 0.2413], ["H", "1a", 0.7465, 0.4628, 0.4718], ["H", "1a", 0.7352, 0.0903, 0.3913], ["H", "1a", 0.7342, 0.6501, 0.7184], ["H", "1a", 0.9024, 0.4871, 0.9503], ["H", "1a", 0.9009, 0.4916, 0.7643], ["H", "1a", 0.9465, 0.7625, 0.4051], ["H", "1a", 0.9826, 0.6848, 0.701], ["O", "1a", 0.0527, 0.1746, 0.8167], ["O", "1a", 0.3053, 0.4049, 0.9884], ["O", "1a", 0.416, 0.1337, 0.6974], ["O", "1a", 0.5309, 0.5168, 0.1199], ["O", "1a", 0.5425, 0.8654, 0.478], ["O", "1a", 0.604, 0.2842, 0.8448], ["O", "1a", 0.8428, 0.9846, 0.7158], ["O", "1a", 0.9387, 0.8196, 0.4787], ["O", "1a", 0.97, 0.6723, 0.2644], ["O", "1a", 0.991, 0.4332, 0.1441], ["N", "1a", 0.4219, 0.5259, 0.0319], ["N", "1a", 0.9522, 0.033, 0.8019]], "relaxed_in": "r²SCAN+rVV10", "starting_structure": "a measured one from the Crystallography Open Database"}, "values": {"electron_mass_mₑ": 21, "electron_masses_by_direction_mₑ": {"along b": 7.4, "at 7° from c": "over 50", "at 4° from the normal to the bc plane": "over 50"}, "electron_density_of_states_mass_mₑ": 11, "effective_density_of_conduction_states_at_300_K_per_cm3": 9.7e+20, "conduction_bottom_at": "zone-boundary point k = (0.5, −0.5, 0)", "distance_to_the_next_conduction_band_eV": 0.09, "hole_mass_mₑ": 22, "hole_masses_by_direction_mₑ": {"at 3° from b": 8.3, "along a": "over 50", "normal to the ab plane": "over 50"}, "hole_density_of_states_mass_mₑ": 11, "effective_density_of_valence_states_at_300_K_per_cm3": 8.9e+20, "valence_top_at": "zone-boundary point k = (−0.5, 0.5, 0.5)", "distance_to_the_next_valence_band_eV": 0.07}, "ground_state": {"method": "r²SCAN+rVV10", "program": "dft", "energy_above_hull_meV_per_atom": 308, "magnetic_order": "none"}, "notes_on_the_results": {"notes": ["Electrons, whose edge lies at the zone-boundary point k = (0.5, −0.5, 0): 7.41 mₑ along b, 170 at 7° from c and 320 at 4° from the normal to the bc plane, with a harmonic mean of 20.8. Their density-of-states mass, with all bands and valleys, is 11.4 mₑ. At the edge's own wavevector, the next band lies 0.20 eV higher. Among the states within 0.1 eV of the edge, that vertical distance falls to about 0.09 eV.", "The valence band comes within 0.02 eV of its top at the zone-boundary point k = (0.5, −0.5, 0) too.", "Holes, whose edge lies at the zone-boundary point k = (−0.5, 0.5, 0.5): 8.30 mₑ at 3° from b, 76 along a and 1900 normal to the ab plane, with a harmonic mean of 22.3. Their band comes within 0.02 eV of that edge at the zone-boundary point k = (0.5, −0.5, 0), where the gap counts as direct. Their density-of-states mass, with all bands and valleys, is 10.8 mₑ. At the edge's own wavevector, the next band lies 0.21 eV lower. Among the states within 0.1 eV of the edge, that vertical distance falls to about 0.07 eV.", "The remaining notes are on the crystal's structure and ground state.", "Its volume ends 5% smaller than in the measured structure from which it began. The calculation leaves out thermal and zero-point expansion."], "on_the_method": {"known_error": "We have no test on crystals of molecules or on bands as narrow as its electrons' and holes', whose masses depend strongly on the functional, and whose real carriers often hop as small polarons."}}, "run_times": {"this_property": ["r²SCAN+rVV10 single point with band energies, 4 runs (68 atoms, 18 k-points): from 47 s (bands at 46 k-points) to 3.0 min (bands at 320 k-points) on 16 vCPUs (Intel Xeon), summing to 7.8 min.", "BoltzTraP2, band interpolation and Boltzmann transport (68 atoms, 6 bands, 244 irreducible k-points): 3 s on 4 vCPUs (AMD EPYC).", "Together these used 2.1 vCPU-hours."]}}